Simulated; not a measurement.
{"formula": "YScZnIn", "space_group": "F-43m", "property": "relaxed structure and formation energy", "method": {"name": "r²SCAN", "program": "dft", "known_error": "On alloys and other crystals with few anions or none in our tests, it missed measured formation enthalpies by 0.05 eV per atom and volumes by 1.5% on average. Its competing phases and elements may have used any of our builds. Put on one zero, their energies agreed within 0.13 meV per atom in nine of ten, but about one magnetic run in fifty ended in another state."}, "notes": ["A learned potential took the relaxation's first steps, and DFT finished it. No distortion of lower symmetry was looked for, except any that an order of spins or orbitals brings, so the crystal may be unstable against one.", "The hull is built from a list of measured and predicted phases of these elements, in the same method. Most of those were relaxed by a learned potential and then loosely by DFT, which in a few left the potential's cell as it was.", "In our tests the cohesive energies of 22 transition metals missed by 0.4 eV per atom on average, and a compound carries its elements' errors in proportion.", "The states at the Fermi level are averaged over about 0.1 eV.", "Our list of phases has no other structure of this formula, so none was compared."], "structure": {"cell": {"a": 7.125}, "sites": [["Y", "4a", 0, 0, 0], ["Sc", "4b", 0.5, 0.5, 0.5], ["Zn", "4c", 0.25, 0.25, 0.25], ["In", "4d", 0.75, 0.75, 0.75]], "relaxed_in": "r²SCAN", "before_relaxation": {"source": "a calculated one from the Alexandria database", "space_group": "F-43m", "cell": {"a": 7.154}, "sites": [["Y", "4a", 0, 0, 0], ["Sc", "4b", 0.5, 0.5, 0.5], ["Zn", "4c", 0.25, 0.25, 0.25], ["In", "4d", 0.75, 0.75, 0.75]]}}, "values": {"formation_energy_eV_per_atom": -0.465, "energy_above_hull_meV_per_atom": 56, "cohesive_energy_eV_per_atom": 3.47, "band_gap_eV": 0.0, "states_at_fermi_level_per_eV_per_atom": 0.74, "unenhanced_sommerfeld_coefficient_mJ_per_K2_per_mol_of_atoms": 1.75, "density_g_per_cm3": 5.77, "volume_Å3_per_atom": 22.61, "magnetic_order": "none", "list_of_orders": [{"order": "parallel spins", "energy_meV_per_magnetic_atom": -4.1}, {"order": "no moments", "energy_meV_per_magnetic_atom": 0}], "dimensions_of_bonding": 3, "is_polar": false, "nearest_neighbours_Å": {"Sc–Zn": 3.09, "Y–In": 3.09, "Y–Zn": 3.09}, "neighbours": {"Y": "4 Zn at 3.09 Å, 4 In at 3.09 Å and 6 Sc at 3.56 Å", "Sc": "4 Zn at 3.09 Å, 4 In at 3.09 Å and 6 Y at 3.56 Å", "Zn": "4 Y at 3.09 Å and 4 Sc at 3.09 Å", "In": "4 Y at 3.09 Å and 4 Sc at 3.09 Å"}, "shortest_distances_of_other_pairs_Å": {"Zn–In": 3.56}, "lowest_mixture_of_other_formulas": [{"formula": "ScZn", "space_group": "Pm-3m", "share_of_atoms": 0.364, "formation_energy_eV_per_atom": -0.407, "structure_is_from": "the Materials Project"}, {"formula": "Y3In2", "space_group": "I4/mcm", "share_of_atoms": 0.227, "formation_energy_eV_per_atom": -0.592, "structure_is_by_analogy": true}, {"formula": "Y2Sc3In4", "space_group": "Pnma", "share_of_atoms": 0.204, "formation_energy_eV_per_atom": -0.575, "structure_is_by_analogy": true}, {"formula": "YZnIn", "space_group": "P6_3mc", "share_of_atoms": 0.204, "formation_energy_eV_per_atom": -0.593, "structure_is_by_analogy": true}], "energy_above_that_mixture_meV_per_atom": 56}, "notes_on_the_results": {"notes": ["The formation energy is relative to hcp Y (ferromagnetic in r²SCAN, unlike the real metal; the moments lower that metal by about 40 meV per Y atom), hcp Sc (ferromagnetic in r²SCAN, unlike the real metal; the moments lower that metal by about 40 meV per Sc atom), hcp Zn and tetragonal In.", "This is the lowest state found from seven collinear starts. The list's distances and energies, per Sc, are from rougher runs with fewer k-points, on the structure relaxed from parallel spins. With the two compared states relaxed and with the full k-points, the lowest of them loses its moments."]}, "run_times": {"relaxation_and_ground_state": ["The learned potential PET-MAD, first guess at the structure, which DFT may not use (4 atoms): 11 s on 4 vCPUs (Intel Xeon).", "r²SCAN single point, 14 runs: from 4 s (4 atoms, 7×7×7 k-mesh, light settings) to 21 s (8 atoms, 216 k-points, spin-polarised, light settings) on 4 vCPUs (AMD EPYC), summing to 2.4 min.", "r²SCAN relaxation, 2 runs (4 atoms, 4 steps): 6 s (432 k-points) and 14 s (13×13×13 k-mesh) on 4 vCPUs (AMD EPYC).", "r²SCAN relaxation, 2 runs (4 atoms, 13×13×13 k-mesh, spin-polarised, 4 steps): 16 s each on 16 vCPUs (AMD EPYC).", "r²SCAN single point with band energies (4 atoms, 8×8×8 k-mesh, bands at 96 k-points): 9 s on 4 vCPUs (AMD EPYC).", "Together these used 21 vCPU-minutes."]}}